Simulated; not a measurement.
{"formula": "Sn(SeO3)2", "space_group": "Pa-3", "property": "lattice thermal conductivity", "of": {"temperature_K": 600}, "method": {"name": "the phonons' Boltzmann equation with three-phonon, four-phonon and isotope scattering, and wave-like tunnelling between branches, on forces from r²SCAN", "program": "The DFT code, phono3py 4.13 and FourPhonon 1.3, with our own scripts for the force constants", "known_error": "In our tests near 300 K, some in PBEsol, crystals that were too anharmonic for this method or had imaginary modes came out at 0.3 to 4 times the measured value."}, "notes": ["The crystal is taken as perfectly ordered, and any mixing of its elements on one kind of site, as in a solid solution, would usually lower the conductivity, and greatly if their masses differ widely.", "Wavevectors q are in the reciprocal axes of the conventional cell.", "The values leave out spin–orbit coupling.", "The remaining notes are on the crystal's structure and ground state.", "The gap in r²SCAN is typically 20 to 30% too narrow, by our tests."], "caution": "Some of these results are doubtful; see the notes after them.", "structure": {"cell": {"a": 8.226}, "sites": [["Sn", "4a", 0, 0, 0], ["Se", "8c", 0.3332, 0.3332, 0.3332], ["O", "24d", 0.0332, 0.7446, 0.465]], "relaxed_in": "r²SCAN", "starting_structure": "a calculated one from the Materials Project"}, "values": {"conductivity_W_per_m_K": null}, "ground_state": {"method": "r²SCAN", "program": "dft", "energy_above_hull_meV_per_atom": 0, "magnetic_order": "none"}, "notes_on_the_results": {"notes": ["The conductivity isn't settled, since at 600 K the calculated widths of its phonons are on average 20.1% of their frequencies, counting none as over 100%, and we trust this perturbation theory only up to 8%. Without four-phonon scattering, whose calculated rates are unsure once they are so high, the mean width would be 8.2%. The fitted force constants give no imaginary phonon.", "The solution itself came to 0.94 W/(m K), as a mean over directions. That and the figures below may be far off, and count as no values. In our tests, crystals that were too anharmonic mostly came out at 0.4 to 0.9 times their measured conductivities, but CuI at 4 times. The force constants were fitted to the forces in 40 randomly displaced supercells, with Born charges found by perturbation theory with r²SCAN.", "The heat capacity is 2.44 MJ/(m³ K). In displacements as large as classical thermal motion's, the cubic forces are 22% of the harmonic ones. The strongest bonds set that figure, which says little of a loosely held atom. Over all the modes, most of which carry little heat, the phonons' widths are on average 20.1% of their frequencies, and would be 8.2% without four-phonon scattering. Four-phonon collisions make 42% of the scattering of those that carry the heat.", "Half of the heat is carried by phonons below 48 cm⁻¹, and nine tenths below 298, in a spectrum that reaches 873 and whose widest gap runs from 306 to 429. Half is carried by free paths of over 0.96 nm, in modes that hold 1.4% of the heat capacity. Half is carried by phonons that are faster than 1.9 km/s, and half by those that live longer than 0.57 ps. These medians follow whichever modes still carry the heat, so more scattering can raise them.", "By frequency, in steps of 50 cm⁻¹ from zero, the shares of the heat are 51, 12, 8, 7, 9, 4, 0, 0, 2 and 3%, with 4% above 500. By branch, counted from the lowest at each wavevector, the first 6 carry 3, 4, 37, 7, 3 and 2%, and the other 102 together 43%.", "These are the 8 modes with the largest shares of the heat on this mesh of 125 wavevectors, each with its number of equivalent wavevectors, its frequency, speed and lifetime, and their joint share: branch 3 at q = (1/5, 0, 0), ×6, 29 cm⁻¹, 3.4 km/s, 9.8 ps, 31.2%; branch 2 at q = (1/5, 0, 0), ×6, 25 cm⁻¹, 3.0 km/s, 1.4 ps, 3.5%; branch 4 at q = (2/5, 2/5, 1/5), ×24, 46 cm⁻¹, 2.4 km/s, 0.65 ps, 2.5%; branch 3 at q = (1/5, 1/5, 0), ×12, 36 cm⁻¹, 1.9 km/s, 0.98 ps, 1.8%; branch 4 at q = (2/5, 1/5, 1/5), ×24, 48 cm⁻¹, 1.6 km/s, 0.85 ps, 1.7%; branch 3 at q = (2/5, 1/5, 0), ×12, 34 cm⁻¹, 2.5 km/s, 0.70 ps, 1.6%; branch 1 at q = (1/5, 1/5, 0), ×12, 19 cm⁻¹, 1.4 km/s, 1.6 ps, 1.6%; branch 5 at q = (2/5, 0, 0), ×6, 53 cm⁻¹, 2.5 km/s, 1.1 ps, 1.3%. The modes nearest Γ also stand for the longer waves that the mesh misses, so their shares, and those of the lowest frequencies, depend on the mesh. The four-phonon rates are sampled at random, so the lifetime and share of a mode that is scattered mostly that way can be far off.", "It would be 35% higher without four-phonon scattering, the same with one isotope of each element, and the same by relaxation times. Tunnelling between modes gives 75% of it, or 0.71 W/(m K), which is left out of the shares of the heat above. Our own correction for the longest sound waves, which phono3py's mesh samples poorly, gives 4% of the conductivity. In grains of 100 nm, whose walls scatter every phonon, it is 0.92 W/(m K), or 98% as much. Of the heat in those grains, tunnelling aside, half is carried below 57 cm⁻¹ and nine tenths below 441, and the lowest three branches carry 38%. Tunnelling isn't calculated again for the mean values without four-phonon scattering, with one isotope of each element and in grains, but is held at 0.71 W/(m K).", "By the fitted force constants, the lowest optical mode at Γ is 42 cm⁻¹, with 80% of its kinetic energy on O and 20% on Se; and the lowest mode of the waves that double the cell, at M, is 27 cm⁻¹, with 42% of its kinetic energy on O, 29% on Se and 28% on Sn. Under 40 cm⁻¹ the fit can be off by tens of cm⁻¹, and can hide a weak instability.", "At 600 K its phonons are strongly damped. Heat then also shifts their frequencies, which is left out, and can change the value by a third or more.", "A separate calculation of its harmonic spectrum, by frozen waves, found no imaginary mode at its own wavevectors."]}, "run_times": {"this_property": ["Drawing of randomly displaced supercells: 3 s on 4 vCPUs (AMD EPYC).", "r²SCAN single point, 44 runs: from 17 s (108 atoms, 4 k-points) to 57 s (144 atoms, 4 k-points) on 16 vCPUs (AMD EPYC), summing to 22 min.", "r²SCAN DFPT permittivity and Born charges with their ground state (36 atoms, 3×3×3 k-mesh, further k-points of its own for the field's response): 24 s on 16 vCPUs (AMD EPYC).", "phono3py and FourPhonon, phonon Boltzmann transport with three-phonon scattering and randomly sampled four-phonon processes, after a fit of force constants to given forces (36 atoms, 125 three-phonon q-points): 95 s on 16 vCPUs (AMD EPYC).", "Together these used 6.5 vCPU-hours."]}}